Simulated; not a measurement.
{"material": "amorphous Ti₀.₉Al₀.₁O₁.₉₅ on 4H-SiC", "family": "amorphous insulators on GaN and silicon carbide", "design": {"channel": "4H-SiC", "host": "Ti", "guest": "Al", "share": 0.1, "nitrogen": 0}, "what": "one periodic stack of amorphous Ti₀.₉Al₀.₁O₁.₉₅ and 4H-SiC(0001), with two interfaces", "formula": "Al4Ti31C120H24O80Si120", "method": "Quenched from the melt with the learned potential PET-MAD, and partly relaxed in r²SCAN with the channel's inner planes held. The barriers use this stack's line-up, HSE06 edges for the channel, and dielectric-dependent PBE0 edges for the vibrating glass. The channel is two mirrored halves, whose backs are capped with hydrogen and face each other across a gap.", "check_against_measurements": {"summary": "Barriers for holes were compared with 18 photoemission values from three groups, mostly of simple oxides on GaN. A change of insulator within one group's values was 0.63 eV off, against 1.03 eV for predicting no change, but among the metal oxides alone it was hardly better than predicting no change. Barriers for electrons failed the same check (1.6 eV off, no better than no change), and oxynitrides, the interface's own dipole and the other properties are unchecked.", "properties": {"barrier for holes": {"bar": "missed, with an error in a change of 0.63 eV, where 0.5 was allowed and predicting no change gives 1.03", "least_change_taken_as_resolved": "0.65 eV"}}, "failed": {"barrier for electrons": "an error in a change of 1.63 eV, against a bar of 0.50 and 1.60 for predicting no change"}}, "known_limit": "Against 12 measured cases on GaN and SiC, ten of this method's conduction edges were within about 0.8 eV, as often high as low. MgO's was about 3 eV too low, and that of an oxide of Al and Ti 1.5 eV too high. So a change in the barrier for electrons between insulators was no better than predicting none.", "caveats": ["By our own rule, a cell is partly crystallised if its cations' strongest Bragg peak is over half a perfect crystal's. Glassy ones have 0.15 to 0.4 of it, and some lie between.", "The hybrid's gaps of these glasses can miss those of real films by about 2 eV either way. Silica's is 9.9 eV against a measured 8.9 (Afanas'ev and Stesmans, 2000), and MgO's barriers on GaN are 2.3 eV for holes and 0.1 for electrons, against a measured 1.2 and 2.8 (Supardan and colleagues, 2019)."], "why_null": "On GaN, this method put the conduction edge about 3 eV too low for MgO, and 1.5 eV too high for an oxide of Al and Ti, so it gives no barrier for electrons for insulators like those.", "quench_ps": 13.8, "partly_crystallised": false, "strongest_bragg_peak_of_the_cations": 0.183, "barriers_ev": {"electrons": null, "holes": 2.209}, "r2scan_gap_at_one_k_point_ev": 1.694, "largest_force_left_ev_angstrom": 0.099, "structure_from_learned_potential": {"lattice_angstrom": [[9.228, 5.328, 0.0], [-9.228, 5.328, 0.0], [0.0, 0.0, 45.422]], "sites_fractional": [["Si", 0.9941, 0.5052, 0.6044], ["Si", 0.1649, 0.8348, 0.6023], ["Si", 0.9939, 0.0018, 0.6044], ["Si", 0.1648, 0.3387, 0.6053], ["Si", 0.3303, 0.6665, 0.6033], ["Si", 0.3328, 0.172, 0.6046], ["Si", 0.4965, 0.5003, 0.6025], ["Si", 0.6643, 0.8356, 0.6014], ["Si", 0.4975, 0.9999, 0.603], ["Si", 0.6584, 0.3324, 0.6042], ["Si", 0.8283, 0.669, 0.6018], ["Si", 0.8343, 0.1715, 0.6041], ["C", 0.1641, 0.6673, 0.5894], ["C", 0.3316, 0.003, 0.5899], ["C", 0.1629, 0.1693, 0.5913], ["C", 0.3301, 0.5011, 0.5896], ["C", 0.4958, 0.8333, 0.5892], ["C", 0.4969, 0.335, 0.5885], ["C", 0.6627, 0.6676, 0.5885], ["C", 0.8311, 0.004, 0.589], ["C", 0.6651, 0.1679, 0.5904], ["C", 0.8272, 0.5004, 0.5898], ["C", 0.9982, 0.8361, 0.5895], ["C", 0.9994, 0.3391, 0.5905], ["Si", 0.1661, 0.6663, 0.548], ["Si", 0.3332, 0.0009, 0.5482], ["Si", 0.166, 0.1674, 0.5489], ["Si", 0.3323, 0.4997, 0.5481], ["Si", 0.499, 0.8332, 0.5477], ["Si", 0.4995, 0.3335, 0.5478], ["Si", 0.6659, 0.6663, 0.5474], ["Si", 0.8334, 0.0012, 0.5479], ["Si", 0.6665, 0.1669, 0.5484], ["Si", 0.832, 0.4996, 0.5482], ["Si", 0.9999, 0.8342, 0.5479], ["Si", 0.0002, 0.3345, 0.5486], ["C", 0.1667, 0.5, 0.5341], ["C", 0.3333, 0.8333, 0.5341], ["C", 0.1667, 1.0, 0.5341], ["C", 0.3333, 0.3333, 0.5341], ["C", 0.5, 0.6667, 0.5341], ["C", 0.5, 0.1667, 0.5341], ["C", 0.6667, 0.5, 0.5341], ["C", 0.8333, 0.8333, 0.5341], ["C", 0.6667, 1.0, 0.5341], ["C", 0.8333, 0.3333, 0.5341], ["C", 0.0, 0.6667, 0.5341], ["C", 0.0, 0.1667, 0.5341], ["Si", 0.1667, 0.5, 0.4925], ["Si", 0.3333, 0.8333, 0.4925], ["Si", 0.1667, 1.0, 0.4925], ["Si", 0.3333, 0.3333, 0.4925], ["Si", 0.5, 0.6667, 0.4925], ["Si", 0.5, 0.1667, 0.4925], ["Si", 0.6667, 0.5, 0.4925], ["Si", 0.8333, 0.8333, 0.4925], ["Si", 0.6667, 1.0, 0.4925], ["Si", 0.8333, 0.3333, 0.4925], ["Si", 0.0, 0.6667, 0.4925], ["Si", 0.0, 0.1667, 0.4925], ["C", 0.1667, 0.6667, 0.4786], ["C", 0.3333, 0.0, 0.4786], ["C", 0.1667, 0.1667, 0.4786], ["C", 0.3333, 0.5, 0.4786], ["C", 0.5, 0.8333, 0.4786], ["C", 0.5, 0.3333, 0.4786], ["C", 0.6667, 0.6667, 0.4786], ["C", 0.8333, 0.0, 0.4786], ["C", 0.6667, 0.1667, 0.4786], ["C", 0.8333, 0.5, 0.4786], ["C", 0.0, 0.8333, 0.4786], ["C", 0.0, 0.3333, 0.4786], ["Si", 0.1667, 0.6667, 0.437], ["Si", 0.3333, 0.0, 0.437], ["Si", 0.1667, 0.1667, 0.437], ["Si", 0.3333, 0.5, 0.437], ["Si", 0.5, 0.8333, 0.437], ["Si", 0.5, 0.3333, 0.437], ["Si", 0.6667, 0.6667, 0.437], ["Si", 0.8333, 0.0, 0.437], ["Si", 0.6667, 0.1667, 0.437], ["Si", 0.8333, 0.5, 0.437], ["Si", 0.0, 0.8333, 0.437], ["Si", 0.0, 0.3333, 0.437], ["C", 1.0, 0.5, 0.4233], ["C", 0.1667, 0.8333, 0.4233], ["C", 0.0, 0.0, 0.4233], ["C", 0.1667, 0.3333, 0.4233], ["C", 0.3333, 0.6667, 0.4233], ["C", 0.3333, 0.1667, 0.4233], ["C", 0.5, 0.5, 0.4233], ["C", 0.6667, 0.8333, 0.4233], ["C", 0.5, 1.0, 0.4233], ["C", 0.6667, 0.3333, 0.4233], ["C", 0.8333, 0.6667, 0.4233], ["C", 0.8333, 0.1667, 0.4233], ["Si", 1.0, 0.5, 0.3816], ["Si", 0.1667, 0.8333, 0.3816], ["Si", 0.0, 0.0, 0.3816], ["Si", 0.1667, 0.3333, 0.3816], ["Si", 0.3333, 0.6667, 0.3816], ["Si", 0.3333, 0.1667, 0.3816], ["Si", 0.5, 0.5, 0.3816], ["Si", 0.6667, 0.8333, 0.3816], ["Si", 0.5, 1.0, 0.3816], ["Si", 0.6667, 0.3333, 0.3816], ["Si", 0.8333, 0.6667, 0.3816], ["Si", 0.8333, 0.1667, 0.3816], ["C", 0.1667, 0.6667, 0.3677], ["C", 0.3333, 0.0, 0.3677], ["C", 0.1667, 0.1667, 0.3677], ["C", 0.3333, 0.5, 0.3677], ["C", 0.5, 0.8333, 0.3677], ["C", 0.5, 0.3333, 0.3677], ["C", 0.6667, 0.6667, 0.3677], ["C", 0.8333, 0.0, 0.3677], ["C", 0.6667, 0.1667, 0.3677], ["C", 0.8333, 0.5, 0.3677], ["C", 0.0, 0.8333, 0.3677], ["C", 0.0, 0.3333, 0.3677], ["H", 0.1667, 0.6667, 0.3442], ["H", 0.3333, 0.0, 0.3442], ["H", 0.1667, 0.1667, 0.3442], ["H", 0.3333, 0.5, 0.3442], ["H", 0.5, 0.8333, 0.3442], ["H", 0.5, 0.3333, 0.3442], ["H", 0.6667, 0.6667, 0.3442], ["H", 0.8333, 0.0, 0.3442], ["H", 0.6667, 0.1667, 0.3442], ["H", 0.8333, 0.5, 0.3442], ["H", 0.0, 0.8333, 0.3442], ["H", 0.0, 0.3333, 0.3442], ["Si", 0.0019, 0.5028, 0.0018], ["Si", 0.1711, 0.8383, 0.9999], ["Si", 0.0003, 0.0022, 0.9994], ["Si", 0.1671, 0.3348, 0.9997], ["Si", 0.3305, 0.6697, 0.9982], ["Si", 0.3368, 0.1712, 0.9998], ["Si", 0.5064, 0.5057, 0.9982], ["Si", 0.668, 0.834, 0.9996], ["Si", 0.5016, 0.0027, 0.0003], ["Si", 0.6672, 0.3366, 0.9996], ["Si", 0.8341, 0.6664, 0.0012], ["Si", 0.8339, 0.1686, 0.001], ["C", 0.1677, 0.6705, 0.0143], ["C", 0.3356, 0.0043, 0.0141], ["C", 0.1684, 0.1683, 0.0135], ["C", 0.3362, 0.5033, 0.0116], ["C", 0.5, 0.8343, 0.0128], ["C", 0.5015, 0.3378, 0.0134], ["C", 0.6683, 0.6682, 0.0144], ["C", 0.8338, 0.0012, 0.014], ["C", 0.6675, 0.1697, 0.0136], ["C", 0.8338, 0.5004, 0.0146], ["C", 0.0018, 0.8357, 0.013], ["C", 0.0018, 0.3357, 0.0144], ["Si", 0.1672, 0.6676, 0.0555], ["Si", 0.3336, 0.0007, 0.0554], ["Si", 0.167, 0.1669, 0.0551], ["Si", 0.3342, 0.5008, 0.0544], ["Si", 0.4997, 0.8332, 0.0548], ["Si", 0.5002, 0.3344, 0.0551], ["Si", 0.6665, 0.6665, 0.0555], ["Si", 0.8334, 0.9999, 0.0553], ["Si", 0.6666, 0.1672, 0.0553], ["Si", 0.8331, 0.4998, 0.0558], ["Si", 0.0004, 0.834, 0.0551], ["Si", 0.0005, 0.3336, 0.0557], ["C", 0.1667, 0.5, 0.0692], ["C", 0.3333, 0.8333, 0.0692], ["C", 0.1667, 1.0, 0.0692], ["C", 0.3333, 0.3333, 0.0692], ["C", 0.5, 0.6667, 0.0692], ["C", 0.5, 0.1667, 0.0692], ["C", 0.6667, 0.5, 0.0692], ["C", 0.8333, 0.8333, 0.0692], ["C", 0.6667, 1.0, 0.0692], ["C", 0.8333, 0.3333, 0.0692], ["C", 0.0, 0.6667, 0.0692], ["C", 0.0, 0.1667, 0.0692], ["Si", 0.1667, 0.5, 0.1109], ["Si", 0.3333, 0.8333, 0.1109], ["Si", 0.1667, 1.0, 0.1109], ["Si", 0.3333, 0.3333, 0.1109], ["Si", 0.5, 0.6667, 0.1109], ["Si", 0.5, 0.1667, 0.1109], ["Si", 0.6667, 0.5, 0.1109], ["Si", 0.8333, 0.8333, 0.1109], ["Si", 0.6667, 1.0, 0.1109], ["Si", 0.8333, 0.3333, 0.1109], ["Si", 0.0, 0.6667, 0.1109], ["Si", 0.0, 0.1667, 0.1109], ["C", 0.1667, 0.6667, 0.1247], ["C", 0.3333, 0.0, 0.1247], ["C", 0.1667, 0.1667, 0.1247], ["C", 0.3333, 0.5, 0.1247], ["C", 0.5, 0.8333, 0.1247], ["C", 0.5, 0.3333, 0.1247], ["C", 0.6667, 0.6667, 0.1247], ["C", 0.8333, 0.0, 0.1247], ["C", 0.6667, 0.1667, 0.1247], ["C", 0.8333, 0.5, 0.1247], ["C", 0.0, 0.8333, 0.1247], ["C", 0.0, 0.3333, 0.1247], ["Si", 0.1667, 0.6667, 0.1663], ["Si", 0.3333, 0.0, 0.1663], ["Si", 0.1667, 0.1667, 0.1663], ["Si", 0.3333, 0.5, 0.1663], ["Si", 0.5, 0.8333, 0.1663], ["Si", 0.5, 0.3333, 0.1663], ["Si", 0.6667, 0.6667, 0.1663], ["Si", 0.8333, 0.0, 0.1663], ["Si", 0.6667, 0.1667, 0.1663], ["Si", 0.8333, 0.5, 0.1663], ["Si", 0.0, 0.8333, 0.1663], ["Si", 0.0, 0.3333, 0.1663], ["C", 1.0, 0.5, 0.18], ["C", 0.1667, 0.8333, 0.18], ["C", 0.0, 0.0, 0.18], ["C", 0.1667, 0.3333, 0.18], ["C", 0.3333, 0.6667, 0.18], ["C", 0.3333, 0.1667, 0.18], ["C", 0.5, 0.5, 0.18], ["C", 0.6667, 0.8333, 0.18], ["C", 0.5, 1.0, 0.18], ["C", 0.6667, 0.3333, 0.18], ["C", 0.8333, 0.6667, 0.18], ["C", 0.8333, 0.1667, 0.18], ["Si", 1.0, 0.5, 0.2217], ["Si", 0.1667, 0.8333, 0.2217], ["Si", 0.0, 0.0, 0.2217], ["Si", 0.1667, 0.3333, 0.2217], ["Si", 0.3333, 0.6667, 0.2217], ["Si", 0.3333, 0.1667, 0.2217], ["Si", 0.5, 0.5, 0.2217], ["Si", 0.6667, 0.8333, 0.2217], ["Si", 0.5, 1.0, 0.2217], ["Si", 0.6667, 0.3333, 0.2217], ["Si", 0.8333, 0.6667, 0.2217], ["Si", 0.8333, 0.1667, 0.2217], ["C", 0.1667, 0.6667, 0.2356], ["C", 0.3333, 0.0, 0.2356], ["C", 0.1667, 0.1667, 0.2356], ["C", 0.3333, 0.5, 0.2356], ["C", 0.5, 0.8333, 0.2356], ["C", 0.5, 0.3333, 0.2356], ["C", 0.6667, 0.6667, 0.2356], ["C", 0.8333, 0.0, 0.2356], ["C", 0.6667, 0.1667, 0.2356], ["C", 0.8333, 0.5, 0.2356], ["C", 0.0, 0.8333, 0.2356], ["C", 0.0, 0.3333, 0.2356], ["H", 0.1667, 0.6667, 0.2592], ["H", 0.3333, 0.0, 0.2592], ["H", 0.1667, 0.1667, 0.2592], ["H", 0.3333, 0.5, 0.2592], ["H", 0.5, 0.8333, 0.2592], ["H", 0.5, 0.3333, 0.2592], ["H", 0.6667, 0.6667, 0.2592], ["H", 0.8333, 0.0, 0.2592], ["H", 0.6667, 0.1667, 0.2592], ["H", 0.8333, 0.5, 0.2592], ["H", 0.0, 0.8333, 0.2592], ["H", 0.0, 0.3333, 0.2592], ["O", 0.277, 0.2196, 0.8518], ["O", 0.0035, 0.838, 0.7745], ["O", 0.3759, 0.7026, 0.6953], ["O", 0.388, 0.0317, 0.8462], ["O", 0.2749, 0.9755, 0.7915], ["Ti", 0.3139, 0.6056, 0.8201], ["O", 0.7737, 0.9465, 0.7907], ["O", 0.2233, 0.4256, 0.8053], ["O", 0.1745, 0.5271, 0.7545], ["O", 0.4972, 0.008, 0.9641], ["Ti", 0.3001, 0.811, 0.6649], ["O", 0.3959, 0.5881, 0.8538], ["Ti", 0.8401, 0.7992, 0.8767], ["O", 0.7792, 0.2946, 0.7759], ["O", 0.3519, 0.1765, 0.9634], ["O", 0.6717, 0.8313, 0.6369], ["O", 0.9995, 0.512, 0.9657], ["O", 0.8444, 0.6279, 0.8644], ["Ti", 0.9984, 0.619, 0.8362], ["O", 0.7003, 0.8026, 0.6933], ["O", 0.1583, 0.5305, 0.9101], ["O", 0.9965, 0.6529, 0.9211], ["O", 0.8088, 0.5516, 0.6882], ["O", 0.3934, 0.112, 0.7452], ["O", 0.5097, 0.6662, 0.8025], ["Ti", 0.1847, 0.6214, 0.7218], ["O", 0.7914, 0.7806, 0.9137], ["Ti", 0.0814, 0.0366, 0.696], ["O", 0.6707, 0.8185, 0.9643], ["O", 0.6321, 0.2862, 0.8612], ["Ti", 0.3632, 0.0081, 0.9404], ["O", 0.6137, 0.0088, 0.6957], ["Ti", 0.809, 0.8324, 0.6614], ["O", 0.9808, 0.5234, 0.6401], ["O", 0.4118, 0.4289, 0.6891], ["O", 0.49, 0.9842, 0.6393], ["O", 0.191, 0.6731, 0.8402], ["O", 0.1897, 0.852, 0.9639], ["Ti", 0.5664, 0.2045, 0.771], ["O", 0.1666, 0.3576, 0.642], ["O", 0.6814, 0.478, 0.9153], ["O", 0.8428, 0.17, 0.965], ["Ti", 0.021, 0.3827, 0.8912], ["O", 0.9784, 0.2049, 0.9081], ["Al", 0.4855, 0.3422, 0.6595], ["Ti", 0.5636, 0.8526, 0.7828], ["O", 0.8278, 0.683, 0.6382], ["O", 0.9016, 0.1858, 0.8285], ["O", 0.6021, 0.0483, 0.7847], ["O", 0.3469, 0.1888, 0.6398], ["Ti", 0.7674, 0.4344, 0.8811], ["O", 0.9375, 0.4518, 0.861], ["O", 0.6162, 0.357, 0.7425], ["Ti", 0.3416, 0.4013, 0.8702], ["Ti", 0.0614, 0.164, 0.8412], ["Ti", 0.9752, 0.4398, 0.768], ["O", 0.6329, 0.321, 0.6397], ["O", 0.3915, 0.3836, 0.9073], ["Ti", 0.4603, 0.2274, 0.8414], ["O", 0.55, 0.2732, 0.6909], ["O", 0.0901, 0.1206, 0.8029], ["O", 0.4866, 0.4913, 0.6385], ["Al", 0.5641, 0.8311, 0.7075], ["O", 0.5196, 0.4435, 0.8487], ["O", 0.1286, 0.6901, 0.686], ["O", 0.999, 0.0145, 0.9633], ["O", 0.2123, 0.7889, 0.7392], ["O", 0.6719, 0.7671, 0.862], ["O", 0.3303, 0.6655, 0.64], ["O", 0.3791, 0.7979, 0.8028], ["O", 0.2914, 0.3037, 0.7515], ["Ti", 0.9691, 0.2787, 0.6728], ["O", 0.1651, 0.8222, 0.6385], ["Ti", 0.9429, 0.8797, 0.8057], ["O", 0.7791, 0.7091, 0.8139], ["O", 0.9889, 0.2592, 0.7695], ["Ti", 0.1821, 0.6858, 0.9349], ["Ti", 0.8552, 0.5053, 0.9406], ["O", 0.8463, 0.3695, 0.9114], ["Ti", 0.2751, 0.8797, 0.8233], ["O", 0.1386, 0.3437, 0.8643], ["Al", 0.1648, 0.2841, 0.7787], ["Ti", 0.396, 0.2703, 0.7248], ["Ti", 0.991, 0.1681, 0.9461], ["Ti", 0.498, 0.3365, 0.9332], ["O", 0.0913, 0.0041, 0.7335], ["O", 0.9792, 0.5497, 0.7995], ["O", 0.9449, 0.5021, 0.7327], ["Ti", 0.6026, 0.6314, 0.8333], ["O", 0.5399, 0.8129, 0.7457], ["O", 0.9693, 0.9911, 0.6399], ["O", 0.0685, 0.8206, 0.8297], ["O", 0.1481, 0.3191, 0.9638], ["O", 0.3057, 0.6703, 0.9629], ["O", 0.3047, 0.8532, 0.9157], ["Al", 0.6958, 0.6893, 0.946], ["Ti", 0.9667, 0.6645, 0.6653], ["O", 0.5079, 0.2597, 0.8025], ["O", 0.9817, 0.8407, 0.6817], ["Ti", 0.5547, 0.1053, 0.6743], ["O", 0.6699, 0.3506, 0.9637], ["O", 0.9627, 0.9784, 0.8548], ["Ti", 0.3139, 0.5044, 0.6705], ["O", 0.9792, 0.136, 0.6907], ["O", 0.8512, 0.1874, 0.64], ["O", 0.1452, 0.4473, 0.6918], ["O", 0.2703, 0.1633, 0.6952], ["O", 0.365, 0.9716, 0.6855], ["Ti", 0.1923, 0.933, 0.7549], ["O", 0.818, 0.2894, 0.6918], ["Ti", 0.7587, 0.4009, 0.7114], ["O", 0.4621, 0.1702, 0.916], ["O", 0.5322, 0.517, 0.9615], ["O", 0.8245, 0.6546, 0.9648], ["Ti", 0.8198, 0.1408, 0.7928]]}, "structure_after_r2scan": {"lattice_angstrom": [[9.228, 5.328, 0.0], [-9.228, 5.328, 0.0], [0.0, 0.0, 45.422]], "sites_fractional": [["Si", 0.9958, 0.5023, 0.6034], ["Si", 0.167, 0.8314, 0.6025], ["Si", 0.9969, 0.9992, 0.6036], ["Si", 0.1658, 0.3347, 0.6045], ["Si", 0.332, 0.6639, 0.6023], ["Si", 0.3354, 0.1693, 0.6047], ["Si", 0.4962, 0.4977, 0.6022], ["Si", 0.6672, 0.8335, 0.602], ["Si", 0.5001, 0.9983, 0.6036], ["Si", 0.6622, 0.3357, 0.604], ["Si", 0.8308, 0.6665, 0.6019], ["Si", 0.8372, 0.1687, 0.604], ["C", 0.1659, 0.6653, 0.5891], ["C", 0.3335, 0.0005, 0.5904], ["C", 0.1658, 0.1669, 0.5911], ["C", 0.3307, 0.4985, 0.5892], ["C", 0.499, 0.8322, 0.5895], ["C", 0.4978, 0.3332, 0.5884], ["C", 0.6644, 0.6653, 0.589], ["C", 0.8328, 0.0015, 0.589], ["C", 0.6673, 0.1677, 0.5913], ["C", 0.83, 0.4998, 0.5892], ["C", 0.0004, 0.8334, 0.5896], ["C", 0.0007, 0.3366, 0.5902], ["Si", 0.1663, 0.666, 0.5477], ["Si", 0.3334, 0.0004, 0.5483], ["Si", 0.1666, 0.1669, 0.5487], ["Si", 0.3323, 0.4992, 0.5477], ["Si", 0.4998, 0.8332, 0.5478], ["Si", 0.4995, 0.3332, 0.5477], ["Si", 0.6662, 0.6659, 0.5476], ["Si", 0.8333, 0.0006, 0.5478], ["Si", 0.6668, 0.1668, 0.5487], ["Si", 0.8323, 0.4997, 0.5478], ["Si", 0.0003, 0.8335, 0.5479], ["Si", 0.0004, 0.334, 0.5483], ["C", 0.1667, 0.5, 0.5341], ["C", 0.3333, 0.8333, 0.5341], ["C", 0.1667, 1.0, 0.5341], ["C", 0.3333, 0.3333, 0.5341], ["C", 0.5, 0.6667, 0.5341], ["C", 0.5, 0.1667, 0.5341], ["C", 0.6667, 0.5, 0.5341], ["C", 0.8333, 0.8333, 0.5341], ["C", 0.6667, 1.0, 0.5341], ["C", 0.8333, 0.3333, 0.5341], ["C", 0.0, 0.6667, 0.5341], ["C", 0.0, 0.1667, 0.5341], ["Si", 0.1667, 0.5, 0.4925], ["Si", 0.3333, 0.8333, 0.4925], ["Si", 0.1667, 1.0, 0.4925], ["Si", 0.3333, 0.3333, 0.4925], ["Si", 0.5, 0.6667, 0.4925], ["Si", 0.5, 0.1667, 0.4925], ["Si", 0.6667, 0.5, 0.4925], ["Si", 0.8333, 0.8333, 0.4925], ["Si", 0.6667, 1.0, 0.4925], ["Si", 0.8333, 0.3333, 0.4925], ["Si", 0.0, 0.6667, 0.4925], ["Si", 0.0, 0.1667, 0.4925], ["C", 0.1667, 0.6667, 0.4786], ["C", 0.3333, 0.0, 0.4786], ["C", 0.1667, 0.1667, 0.4786], ["C", 0.3333, 0.5, 0.4786], ["C", 0.5, 0.8333, 0.4786], ["C", 0.5, 0.3333, 0.4786], ["C", 0.6667, 0.6667, 0.4786], ["C", 0.8333, 0.0, 0.4786], ["C", 0.6667, 0.1667, 0.4786], ["C", 0.8333, 0.5, 0.4786], ["C", 0.0, 0.8333, 0.4786], ["C", 0.0, 0.3333, 0.4786], ["Si", 0.1667, 0.6667, 0.437], ["Si", 0.3333, 0.0, 0.437], ["Si", 0.1667, 0.1667, 0.437], ["Si", 0.3333, 0.5, 0.437], ["Si", 0.5, 0.8333, 0.437], ["Si", 0.5, 0.3333, 0.437], ["Si", 0.6667, 0.6667, 0.437], ["Si", 0.8333, 0.0, 0.437], ["Si", 0.6667, 0.1667, 0.437], ["Si", 0.8333, 0.5, 0.437], ["Si", 0.0, 0.8333, 0.437], ["Si", 0.0, 0.3333, 0.437], ["C", 1.0, 0.5, 0.4233], ["C", 0.1667, 0.8333, 0.4233], ["C", 0.0, 0.0, 0.4233], ["C", 0.1667, 0.3333, 0.4233], ["C", 0.3333, 0.6667, 0.4233], ["C", 0.3333, 0.1667, 0.4233], ["C", 0.5, 0.5, 0.4233], ["C", 0.6667, 0.8333, 0.4233], ["C", 0.5, 1.0, 0.4233], ["C", 0.6667, 0.3333, 0.4233], ["C", 0.8333, 0.6667, 0.4233], ["C", 0.8333, 0.1667, 0.4233], ["Si", 1.0, 0.5, 0.3816], ["Si", 0.1667, 0.8333, 0.3816], ["Si", 0.0, 0.0, 0.3816], ["Si", 0.1667, 0.3333, 0.3816], ["Si", 0.3333, 0.6667, 0.3816], ["Si", 0.3333, 0.1667, 0.3816], ["Si", 0.5, 0.5, 0.3816], ["Si", 0.6667, 0.8333, 0.3816], ["Si", 0.5, 1.0, 0.3816], ["Si", 0.6667, 0.3333, 0.3816], ["Si", 0.8333, 0.6667, 0.3816], ["Si", 0.8333, 0.1667, 0.3816], ["C", 0.1667, 0.6667, 0.3677], ["C", 0.3333, 0.0, 0.3677], ["C", 0.1667, 0.1667, 0.3677], ["C", 0.3333, 0.5, 0.3677], ["C", 0.5, 0.8333, 0.3677], ["C", 0.5, 0.3333, 0.3677], ["C", 0.6667, 0.6667, 0.3677], ["C", 0.8333, 0.0, 0.3677], ["C", 0.6667, 0.1667, 0.3677], ["C", 0.8333, 0.5, 0.3677], ["C", 0.0, 0.8333, 0.3677], ["C", 0.0, 0.3333, 0.3677], ["H", 0.1667, 0.6667, 0.3442], ["H", 0.3333, 0.0, 0.3442], ["H", 0.1667, 0.1667, 0.3442], ["H", 0.3333, 0.5, 0.3442], ["H", 0.5, 0.8333, 0.3442], ["H", 0.5, 0.3333, 0.3442], ["H", 0.6667, 0.6667, 0.3442], ["H", 0.8333, 0.0, 0.3442], ["H", 0.6667, 0.1667, 0.3442], ["H", 0.8333, 0.5, 0.3442], ["H", 0.0, 0.8333, 0.3442], ["H", 0.0, 0.3333, 0.3442], ["Si", 0.0016, 0.5004, 0.0016], ["Si", 0.1701, 0.8348, 0.0], ["Si", 0.9995, 0.9991, 0.9999], ["Si", 0.166, 0.3315, 0.9999], ["Si", 0.33, 0.6657, 0.9988], ["Si", 0.3364, 0.1673, 1.0], ["Si", 0.5046, 0.5014, 0.9984], ["Si", 0.6673, 0.8315, 0.9998], ["Si", 0.5012, 0.9988, 0.0007], ["Si", 0.6666, 0.3331, 0.9998], ["Si", 0.8334, 0.6634, 0.0009], ["Si", 0.8333, 0.1659, 0.0013], ["C", 0.1671, 0.6676, 0.0143], ["C", 0.335, 0.0008, 0.0142], ["C", 0.1683, 0.1656, 0.0135], ["C", 0.3353, 0.4999, 0.0118], ["C", 0.4995, 0.8311, 0.0131], ["C", 0.5009, 0.3346, 0.0134], ["C", 0.6678, 0.6655, 0.0142], ["C", 0.833, 0.9987, 0.0142], ["C", 0.6668, 0.1668, 0.0136], ["C", 0.8335, 0.498, 0.0143], ["C", 0.0009, 0.8325, 0.0128], ["C", 0.0013, 0.3337, 0.0144], ["Si", 0.167, 0.6671, 0.0555], ["Si", 0.3334, 0.0001, 0.0555], ["Si", 0.167, 0.1664, 0.0552], ["Si", 0.334, 0.5, 0.0546], ["Si", 0.4996, 0.8326, 0.055], ["Si", 0.5001, 0.3339, 0.0551], ["Si", 0.6665, 0.6661, 0.0554], ["Si", 0.8331, 0.9994, 0.0554], ["Si", 0.6666, 0.1667, 0.0554], ["Si", 0.833, 0.4994, 0.0557], ["Si", 0.0001, 0.8333, 0.0551], ["Si", 0.0003, 0.3334, 0.0556], ["C", 0.1667, 0.5, 0.0692], ["C", 0.3333, 0.8333, 0.0692], ["C", 0.1667, 1.0, 0.0692], ["C", 0.3333, 0.3333, 0.0692], ["C", 0.5, 0.6667, 0.0692], ["C", 0.5, 0.1667, 0.0692], ["C", 0.6667, 0.5, 0.0692], ["C", 0.8333, 0.8333, 0.0692], ["C", 0.6667, 1.0, 0.0692], ["C", 0.8333, 0.3333, 0.0692], ["C", 0.0, 0.6667, 0.0692], ["C", 0.0, 0.1667, 0.0692], ["Si", 0.1667, 0.5, 0.1109], ["Si", 0.3333, 0.8333, 0.1109], ["Si", 0.1667, 1.0, 0.1109], ["Si", 0.3333, 0.3333, 0.1109], ["Si", 0.5, 0.6667, 0.1109], ["Si", 0.5, 0.1667, 0.1109], ["Si", 0.6667, 0.5, 0.1109], ["Si", 0.8333, 0.8333, 0.1109], ["Si", 0.6667, 1.0, 0.1109], ["Si", 0.8333, 0.3333, 0.1109], ["Si", 0.0, 0.6667, 0.1109], ["Si", 0.0, 0.1667, 0.1109], ["C", 0.1667, 0.6667, 0.1247], ["C", 0.3333, 0.0, 0.1247], ["C", 0.1667, 0.1667, 0.1247], ["C", 0.3333, 0.5, 0.1247], ["C", 0.5, 0.8333, 0.1247], ["C", 0.5, 0.3333, 0.1247], ["C", 0.6667, 0.6667, 0.1247], ["C", 0.8333, 0.0, 0.1247], ["C", 0.6667, 0.1667, 0.1247], ["C", 0.8333, 0.5, 0.1247], ["C", 0.0, 0.8333, 0.1247], ["C", 0.0, 0.3333, 0.1247], ["Si", 0.1667, 0.6667, 0.1663], ["Si", 0.3333, 0.0, 0.1663], ["Si", 0.1667, 0.1667, 0.1663], ["Si", 0.3333, 0.5, 0.1663], ["Si", 0.5, 0.8333, 0.1663], ["Si", 0.5, 0.3333, 0.1663], ["Si", 0.6667, 0.6667, 0.1663], ["Si", 0.8333, 0.0, 0.1663], ["Si", 0.6667, 0.1667, 0.1663], ["Si", 0.8333, 0.5, 0.1663], ["Si", 0.0, 0.8333, 0.1663], ["Si", 0.0, 0.3333, 0.1663], ["C", 1.0, 0.5, 0.18], ["C", 0.1667, 0.8333, 0.18], ["C", 0.0, 0.0, 0.18], ["C", 0.1667, 0.3333, 0.18], ["C", 0.3333, 0.6667, 0.18], ["C", 0.3333, 0.1667, 0.18], ["C", 0.5, 0.5, 0.18], ["C", 0.6667, 0.8333, 0.18], ["C", 0.5, 1.0, 0.18], ["C", 0.6667, 0.3333, 0.18], ["C", 0.8333, 0.6667, 0.18], ["C", 0.8333, 0.1667, 0.18], ["Si", 1.0, 0.5, 0.2217], ["Si", 0.1667, 0.8333, 0.2217], ["Si", 0.0, 0.0, 0.2217], ["Si", 0.1667, 0.3333, 0.2217], ["Si", 0.3333, 0.6667, 0.2217], ["Si", 0.3333, 0.1667, 0.2217], ["Si", 0.5, 0.5, 0.2217], ["Si", 0.6667, 0.8333, 0.2217], ["Si", 0.5, 1.0, 0.2217], ["Si", 0.6667, 0.3333, 0.2217], ["Si", 0.8333, 0.6667, 0.2217], ["Si", 0.8333, 0.1667, 0.2217], ["C", 0.1667, 0.6667, 0.2356], ["C", 0.3333, 0.0, 0.2356], ["C", 0.1667, 0.1667, 0.2356], ["C", 0.3333, 0.5, 0.2356], ["C", 0.5, 0.8333, 0.2356], ["C", 0.5, 0.3333, 0.2356], ["C", 0.6667, 0.6667, 0.2356], ["C", 0.8333, 0.0, 0.2356], ["C", 0.6667, 0.1667, 0.2356], ["C", 0.8333, 0.5, 0.2356], ["C", 0.0, 0.8333, 0.2356], ["C", 0.0, 0.3333, 0.2356], ["H", 0.1667, 0.6667, 0.2592], ["H", 0.3333, 0.0, 0.2592], ["H", 0.1667, 0.1667, 0.2592], ["H", 0.3333, 0.5, 0.2592], ["H", 0.5, 0.8333, 0.2592], ["H", 0.5, 0.3333, 0.2592], ["H", 0.6667, 0.6667, 0.2592], ["H", 0.8333, 0.0, 0.2592], ["H", 0.6667, 0.1667, 0.2592], ["H", 0.8333, 0.5, 0.2592], ["H", 0.0, 0.8333, 0.2592], ["H", 0.0, 0.3333, 0.2592], ["O", 0.2932, 0.1805, 0.8521], ["O", 0.0231, 0.7907, 0.7712], ["O", 0.3884, 0.677, 0.6938], ["O", 0.3953, 0.985, 0.8463], ["O", 0.2923, 0.9292, 0.7905], ["Ti", 0.3337, 0.5639, 0.8205], ["O", 0.7971, 0.8961, 0.7896], ["O", 0.2446, 0.3793, 0.8073], ["O", 0.195, 0.4941, 0.7545], ["O", 0.4973, 0.9992, 0.9645], ["Ti", 0.2933, 0.7842, 0.6644], ["O", 0.4051, 0.5534, 0.8551], ["Ti", 0.8469, 0.7623, 0.8781], ["O", 0.804, 0.2432, 0.7736], ["O", 0.3541, 0.169, 0.9635], ["O", 0.6784, 0.8278, 0.6377], ["O", 0.0014, 0.5109, 0.9652], ["O", 0.8491, 0.593, 0.8635], ["Ti", 0.0051, 0.5779, 0.8339], ["O", 0.7164, 0.7908, 0.6936], ["O", 0.159, 0.5167, 0.9095], ["O", 0.9981, 0.6491, 0.9201], ["O", 0.8258, 0.5351, 0.691], ["O", 0.4216, 0.0703, 0.7454], ["O", 0.5296, 0.619, 0.8021], ["Ti", 0.1843, 0.5758, 0.7209], ["O", 0.7662, 0.7433, 0.9125], ["Ti", 0.1045, 0.0205, 0.6975], ["O", 0.6693, 0.8157, 0.9645], ["O", 0.6338, 0.2352, 0.8644], ["Ti", 0.3606, 0.9913, 0.9409], ["O", 0.6155, 0.9854, 0.6984], ["Ti", 0.8219, 0.8322, 0.6607], ["O", 0.9824, 0.5177, 0.6391], ["O", 0.4263, 0.418, 0.688], ["O", 0.4951, 0.9794, 0.6401], ["O", 0.1972, 0.627, 0.8378], ["O", 0.1886, 0.844, 0.9638], ["Ti", 0.5967, 0.161, 0.7719], ["O", 0.168, 0.3462, 0.6415], ["O", 0.6847, 0.4499, 0.9133], ["O", 0.8421, 0.1667, 0.9653], ["Ti", 0.0316, 0.362, 0.8903], ["O", 0.9754, 0.1868, 0.9083], ["Al", 0.495, 0.3351, 0.6594], ["Ti", 0.5843, 0.8074, 0.7831], ["O", 0.8333, 0.6771, 0.6389], ["O", 0.9172, 0.1362, 0.8287], ["O", 0.629, 0.0036, 0.7864], ["O", 0.3536, 0.1837, 0.6401], ["Ti", 0.769, 0.3993, 0.8812], ["O", 0.939, 0.4136, 0.8593], ["O", 0.6394, 0.3151, 0.7438], ["Ti", 0.3562, 0.3684, 0.8696], ["Ti", 0.0789, 0.1198, 0.8441], ["Ti", 0.9997, 0.3969, 0.7673], ["O", 0.6463, 0.3433, 0.6393], ["O", 0.3996, 0.3662, 0.9072], ["Ti", 0.4728, 0.1822, 0.8423], ["O", 0.5669, 0.2553, 0.691], ["O", 0.1027, 0.0665, 0.8049], ["O", 0.4797, 0.485, 0.6383], ["Al", 0.572, 0.8057, 0.7075], ["O", 0.5363, 0.4053, 0.8478], ["O", 0.1316, 0.6643, 0.6859], ["O", 0.9972, 0.0088, 0.9636], ["O", 0.2351, 0.7545, 0.7381], ["O", 0.7003, 0.7372, 0.8549], ["O", 0.3308, 0.6571, 0.639], ["O", 0.4051, 0.7588, 0.8045], ["O", 0.3239, 0.2637, 0.7563], ["Ti", 0.9906, 0.2572, 0.6712], ["O", 0.1695, 0.8127, 0.639], ["Ti", 0.9606, 0.8314, 0.8016], ["O", 0.8038, 0.648, 0.8087], ["O", 0.0181, 0.2175, 0.7703], ["Ti", 0.1824, 0.6697, 0.9351], ["Ti", 0.8574, 0.5031, 0.9395], ["O", 0.8632, 0.3627, 0.9115], ["Ti", 0.2901, 0.8347, 0.8228], ["O", 0.1504, 0.3022, 0.8659], ["Al", 0.1871, 0.234, 0.7817], ["Ti", 0.4229, 0.2307, 0.7283], ["Ti", 0.9894, 0.1619, 0.9469], ["Ti", 0.5025, 0.3172, 0.9346], ["O", 0.1179, 0.9802, 0.7347], ["O", 0.9875, 0.501, 0.7981], ["O", 0.9697, 0.4694, 0.7329], ["Ti", 0.6379, 0.5875, 0.8297], ["O", 0.5532, 0.7751, 0.7458], ["O", 0.9774, 0.9859, 0.6392], ["O", 0.0816, 0.781, 0.8279], ["O", 0.1464, 0.3141, 0.9639], ["O", 0.3058, 0.6614, 0.9632], ["O", 0.3058, 0.8369, 0.9163], ["Al", 0.6856, 0.6803, 0.9472], ["Ti", 0.9698, 0.649, 0.6653], ["O", 0.5385, 0.2129, 0.8038], ["O", 0.9971, 0.8326, 0.6815], ["Ti", 0.5431, 0.0716, 0.6772], ["O", 0.6685, 0.3438, 0.9636], ["O", 0.9863, 0.9473, 0.8623], ["Ti", 0.3349, 0.4951, 0.6692], ["O", 0.9993, 0.1149, 0.6909], ["O", 0.8623, 0.1772, 0.6398], ["O", 0.1573, 0.4257, 0.6916], ["O", 0.2963, 0.1509, 0.6976], ["O", 0.3595, 0.9423, 0.6877], ["Ti", 0.2178, 0.8974, 0.7533], ["O", 0.8447, 0.2745, 0.6917], ["Ti", 0.7765, 0.3737, 0.7108], ["O", 0.4613, 0.1526, 0.9164], ["O", 0.5295, 0.5096, 0.9615], ["O", 0.8207, 0.6481, 0.9643], ["Ti", 0.8462, 0.0932, 0.7926]]}, "definitions": "The barrier for holes is the channel's valence edge less the insulator's, and that for electrons is the insulator's conduction edge less the channel's. By our own rule, the glass's valence edge passes over one filled level for every 20 anions, which in oxides usually puts it 0.2 to 0.7 eV under the highest, and with nitrogen can put it further. Its conduction edge passes over up to as many empty levels that are spread over fewer than ten atoms.", "run_times": ["r²SCAN and HSE06 on the channel's crystal (8 atoms): 8 s on 16 vCPUs (Intel Xeon).", "melt, quench and vibrations of the glass with PET-MAD, 6 runs (106 atoms): 2,330 to 3,290 s each on 4 vCPUs (AMD EPYC).", "r²SCAN relaxation of the glass in the DFT code, 6 runs (106 atoms): 191 to 702 s each on 16 vCPUs (AMD EPYC, Intel Xeon).", "levels of the glass in the DFT code, once with HSE06 and twice with dielectric-dependent PBE0, 6 runs (106 atoms): 245 to 395 s each on 16 vCPUs (AMD EPYC).", "melt and quench of the insulator on the channel with PET-MAD, 10 runs (283 atoms): 729 to 1,799 s each on 16 vCPUs (AMD EPYC, Intel Xeon).", "r²SCAN relaxation of the stack in the DFT code, 10 runs (379 atoms): 219 to 431 s each on 16 vCPUs (AMD EPYC, Intel Xeon)."]}